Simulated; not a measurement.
{"formula": "Zr5Si3", "space_group": "I4/mcm", "property": "orbital make-up of the electronic states", "method": {"name": "r²SCAN, with Löwdin's projections of the states", "program": "our DFT code", "known_error": "In our tests on 61 crystals, our DFT code and VASP agreed within 0.05 eV on a centre and 1 point on a share nine times in ten, but another choice of orbitals often changes a share by 10 to 60% of itself, and typically moves a centre by 0.1 eV, or by 0.3 for an early metal's d and 0.7 for a metal's p."}, "notes": ["Our DFT code projects the states on free atoms' orbitals, made orthogonal by Löwdin's method, and our own script averages over energy, so counts and shares are approximate.", "A shell's centre is the mean energy of the middle 80% of its filled states, over all its element's atoms, and its marks are the means around their 10% and 90% points. Its count includes its share of the bonds, so a formally empty shell has one too.", "Energies are from the Fermi level, and states are counted down to −17 eV. A shell may have gaps between its marks, so its centre is a mean and needn't be a level. Weight in a distant band can pull a mark far out, and the centre too.", "Densities of states are of both spins, and are converged to about 5%, except beside narrow peaks and in dips. Those at the Fermi level are averaged over about 0.1 eV, so beside a steep edge they take in its tail.", "The rest of the states lies in shells that aren't named, such as most elements' outer s, or in no orbital, as between the atoms. Most metals' empty p shells aren't projected on, so their neighbours' counts and shares take in part of that weight."], "caution": "The crystal's structure or ground state is in some doubt; see the notes after the results.", "values": {"filled_shells": {"Zr 4d": {"electrons_per_atom": 3.1, "centre_eV": -1.62, "lower_mark_eV": -5.1, "upper_mark_eV": -0.3}, "Si 3p": {"electrons_per_atom": 3.0, "centre_eV": -2.77, "lower_mark_eV": -4.8, "upper_mark_eV": -1.3}}, "states_at_the_fermi_level_per_eV_per_atom": 0.81, "mean_states_per_eV_per_atom_in_ranges_from_the_fermi_level": {"−1.5 to 0 eV": 0.84, "−0.3 to 0 eV": 0.91, "0 to 0.3 eV": 0.83, "0 to 1.5 eV": 0.46}, "shares_at_the_fermi_level_percent": {"Zr 4d": 84, "Si 3p": 7, "the rest": 9}, "states_at_the_fermi_level_per_eV_per_atom_of_its_element": {"Zr 4d": 1.09, "Si 3p": 0.15}}, "structure": {"cell": {"a": 6.999, "c": 12.485}, "sites": [["Zr", "4c", 0, 0, 0], ["Zr", "16l", 0.1663, 0.6663, 0.1473], ["Si", "4a", 0, 0, 0.25], ["Si", "8h", 0.3731, 0.8731, 0]], "relaxed_in": "r²SCAN", "starting_structure": "a calculated one from the Alexandria database"}, "ground_state": {"method": "r²SCAN", "program": "our DFT code", "energy_above_hull_meV_per_atom": 55, "magnetic_order": "none"}, "notes_on_the_results": {"notes": ["Within 1.5 eV of the Fermi level the density of states, per eV and atom and averaged over about 0.1 eV, is highest (1.58) at −0.50 eV. It stays above half of that from −0.62 to −0.08 eV. Within 1.5 eV of the Fermi level it is lowest (0.18) at +0.90 eV.", "The remaining notes are on the crystal's structure and ground state.", "Another structure of this formula, a measured one (COD 1540890) in space group P6_3/mcm, lies 32 meV per atom below the crystal."]}, "run_times": {"this_property": ["Our DFT code, r²SCAN single point with density of states (16 atoms, 6×6×6 k-mesh, 11×11×11 k-mesh for the density of states): 24 s on 16 vCPUs (AMD EPYC)."]}}